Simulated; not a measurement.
{"formula": "CoPtGeAs", "space_group": "P3m1", "property": "Bader charges", "method": {"name": "r²SCAN, with Bader's analysis of the density", "program": "our DFT code", "known_error": "In our tests on over 100 crystals, our DFT code's and VASP's mean charges of an element differed by 0.01 e in the median, and by about 0.3 e at most, in perchlorates, where our DFT code's match a calculation with all the electrons."}, "notes": ["A Bader charge is not an oxidation state: in a salt it's usually smaller, and in an alloy it also counts how the atoms share the space.", "Our own script averages the atoms' charges, and gives any maximum of the density on a bond between two like atoms of a non-metal or metalloid to those atoms.", "Electrons between the atoms, as in an electride, count as an atom's unless the density has a maximum there.", "The values leave out spin–orbit coupling.", "The remaining notes are on the crystal's structure and ground state.", "r²SCAN puts the magnetic metals Cr, Fe and Co too low in energy beside many of their compounds, so one that has been made can seem unstable, most of all where that element is among its competing phases."], "caution": "The crystal's structure or ground state is in some doubt; see the notes after the results.", "values": {"mean_charges_e": {"Co": 0.07, "Pt": -0.56, "Ge": 0.47, "As": 0.01}, "mean_basin_volumes_Å3": {"Co": 11.0, "Pt": 19.3, "Ge": 14.2, "As": 16.4}}, "structure": {"cell": {"a": 3.683, "c": 5.186}, "sites": [["Co", "1a", 0, 0, 0], ["Pt", "1a", 0, 0, 0.499], ["Ge", "1b", "1/3", "2/3", 0.766], ["As", "1c", "2/3", "1/3", 0.1998]], "relaxed_in": "r²SCAN", "starting_structure": "a calculated one from the Alexandria database"}, "ground_state": {"method": "r²SCAN", "program": "our DFT code", "energy_above_hull_meV_per_atom": 125, "magnetic_order": "antiferromagnetic", "kind_of_order_is_decided_in_this_method": false}, "notes_on_the_results": {"notes": ["The remaining notes are on the crystal's structure and ground state.", "The magnetic order is undecided, since the lowest states are too close to rank with confidence. DFT often gives a metal weak moments that the real one lacks, so this one's may not be real.", "Spin–orbit coupling takes the ground state's largest spin moment from 0.18 to 0.12 μB."]}, "run_times": {"this_property": ["Our DFT code, r²SCAN single point with Bader charges (8 atoms, 1,944 k-points, spin-polarised): 4.5 min on 16 vCPUs (AMD EPYC)."]}}